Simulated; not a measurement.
{"formula": "CuAl3P2Se2", "space_group": "P-4m2", "property": "infrared spectrum", "method": {"name": "r²SCAN, from the harmonic vibrations at Γ and the Born charges", "program": "dft", "known_error": "In our tests of r²SCAN on 200 measured infrared and Raman lines of 41 crystals, half of the frequencies were within 1.6% and nine in ten within 7%, soft ones worst, but no intensity was compared with a measurement."}, "notes": ["By symmetry, the optical modes are 3A1, seen in Raman spectra alone; and 4B2 + 7E, seen in both Raman and infrared spectra.", "The lines are at their harmonic, transverse frequencies. Stability away from Γ wasn't calculated. Only some are described one by one, mostly the strongest. Intensities are areas, averaged over directions and for a mole of the formula as it's written. A relative one has the largest as 100, and is null where symmetry forbids the line. Brackets give the direction of the field that is absorbed. Only the main shares of the kinetic energy are given. A line with no motion named may still stretch bonds.", "The remaining notes are on the crystal's structure and ground state.", "r²SCAN puts Cu's and Ag's filled d levels too high, so such a compound's gap is typically 0.6 to 1.1 eV too narrow, and can close."], "structure": {"cell": {"a": 3.89, "c": 11.131}, "sites": [["Cu", "1a", 0, 0, 0], ["Al", "1d", 0, 0, 0.5], ["Al", "2f", 0.5, 0.5, 0.2558], ["P", "2g", 0, 0.5, 0.3773], ["Se", "2g", 0, 0.5, 0.8729]], "relaxed_in": "r²SCAN", "starting_structure": "a calculated one, made by putting other elements into a structure from the Materials Project or the Crystallography Open Database and relaxing it with the learned potential PET-OMat"}, "values": {"infrared_active_lines": 11, "strongest_line_cm-1": 430, "its_intensity_km_per_mol": 1542, "total_intensity_km_per_mol": 2959, "highest_polar_longitudinal_frequency_cm-1": 485, "lines": [{"frequency_cm-1": 65, "symmetry": "E (⊥ c)", "relative_intensity": 0, "raman_active": true, "kinetic_energy": "Se 41%, Cu 38%"}, {"frequency_cm-1": 189, "symmetry": "E (⊥ c)", "relative_intensity": 3, "raman_active": true, "kinetic_energy": "Se 56%, Cu 41%", "motion": "stretches Cu–Se"}, {"frequency_cm-1": 203, "symmetry": "B2 (∥ c)", "relative_intensity": 2, "raman_active": true, "kinetic_energy": "Se 51%, P 21%, Al 17%"}, {"frequency_cm-1": 325, "symmetry": "E (⊥ c)", "relative_intensity": 29, "raman_active": true, "kinetic_energy": "Al 75%, Se 25%"}, {"frequency_cm-1": 408, "symmetry": "B2 (∥ c)", "relative_intensity": 18, "raman_active": true, "kinetic_energy": "Al 92%"}, {"frequency_cm-1": 430, "symmetry": "E (⊥ c)", "relative_intensity": 100, "raman_active": true, "kinetic_energy": "Al 51%, P 49%", "motion": "stretches Al–P"}, {"frequency_cm-1": 454, "symmetry": "B2 (∥ c)", "relative_intensity": 38, "raman_active": true, "kinetic_energy": "Al 57%, P 43%", "motion": "stretches Al–P"}, {"frequency_cm-1": 455, "symmetry": "A1", "relative_intensity": null, "raman_active": true, "kinetic_energy": "Al 62%, P 34%", "motion": "stretches Al–P"}], "all_absorbing_lines_cm-1": [65, 101, 140, 142, 189, 203, 325, 408, 413, 430, 454], "their_relative_intensities": [0, 0, 0, 0, 3, 2, 29, 18, 1, 100, 38]}, "ground_state": {"method": "r²SCAN", "program": "dft", "energy_above_hull_meV_per_atom": 6, "magnetic_order": "none"}, "notes_on_the_results": {"notes": ["The Born charges, as means over directions and each element's atoms, are 0.80 for Cu, 2.33 for Al, −2.23 for P and −1.67 for Se."]}, "run_times": {"this_property": ["r²SCAN DFPT Γ-point phonons, permittivity and Born charges with their ground state (8 atoms, 128 k-points, 128-point k-mesh for the field's response in a reduced basis): 2.0 min on 16 vCPUs (AMD EPYC)."]}}